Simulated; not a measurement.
{"property": "XPS core-level shifts at a defect", "host": "monoclinic HfO₂", "formula": "HfO2", "space_group": "P2_1/c", "defect": "Al on a site of Hf next to Ca on a site of Hf", "symbol": "Al_Hf–Ca_Hf(-3)", "charge": -3, "series": ["Core-level shifts of Al in monoclinic HfO₂", "Core-level shifts of Ca in monoclinic HfO₂", "Core-level shifts of the host's atoms around a guest on a site of Hf next to Ca on a site of Hf in monoclinic HfO₂"], "method": "Every value is calculated by DFT, and not measured, in the plane-wave PAW program VASP 6.6.1. The cell has 144 sites, on a lattice from r²SCAN in our DFT code, with one mean-value k-point, a cutoff of 410 eV and the PAW files Al_GW, Ca_sv, Hf_sv_GW and O. The start is the lowest state of this charge in an earlier search of many sites, shapes and spins, in r²SCAN and HSE06. Its relaxation is in the meta-GGA r²SCAN, as a closed shell. That state's bonds, charges and core levels are used to choose at most three atoms, within 5.5 Å of the defect. On that structure, r²SCAN, the screened hybrid HSE06 and the GGA PBEsol give each one's binding energy as the difference of two total energies (ΔSCF), without and with a whole core hole. Its electron leaves the cell, the valence electrons relax, and the atoms and the other core electrons are held. The hole has no spin, and there is no spin–orbit coupling. Such an energy holds a constant of the PAW file, so only its shift is given, from a reference in the same supercell. Our own code aligns each cell with the perfect one by its far atoms' core levels, and takes out the potential of a charged defect's images, as Kumagai and Oba's point charges (Phys. Rev. B 89, 195205) in the crystal's calculated static permittivity. Bader charges are from critic2, with the smooth valence density summed in the whole density's basins, so they can differ from all-electron ones. The warm-ups start from neutral atoms' density, which in a charged cell draws a harmless warning from VASP's mixer (BRMIX).", "definitions": "A positive shift is to a higher binding energy. It's that between two peaks of one sample, with one Fermi level, in the limit of few defects. A defect that moves the Fermi level also moves all the peaks together, which isn't counted. A charged defect's own potential is counted, with no screening by free carriers or by a nearby defect of the other sign. The initial-state part is from the Kohn–Sham core level in the ground state, and the screening part is the rest, which is negative where the electrons screen the hole better than at the reference. The final state is the one that an SCF with a closed shell reached, and there are no satellites, widths or intensities. Few atoms lie beside a dilute defect, so a shift doesn't show that its peak could be seen. A small v is a vacancy.", "lab_check": "This method missed its lab check, whose mark was a mean miss of 25%. On 36 shifts of a host's atom with one or two known bonds changed, r²SCAN's mean miss was 0.63 eV, or 56% of the measured shifts' mean size (59% in HSE06 and 52% in PBEsol). Of the 34 that were measured at 0.3 eV or more, it gave 33 the right sign and 1 almost no shift, but it gave the smaller shift of Si–H in silicon the wrong sign. All are lines of O, C, Si, Ge or As, so no metal's line was checked, and none was measured at a lone defect in a bulk crystal. They are of the same bond at a surface, at an interface or in a film, where its strain, screening and charge differ. Our shift was too large in 13 of the 14 where our defect was charged (mostly O–H), and too small in 15 of the 22 where it was neutral. On 6 shifts between two forms of a guest, mostly in heavily doped or implanted samples, r²SCAN's mean miss was 2.55 eV (89%), with every sign right. Most of that miss is from two shifts in SiO₂ between forms of opposite charge, which it made about 2.5 times too large.", "known_error": "In our tests in r²SCAN, a cell about twice as large moved 35 shifts at 16 charged defects by a mean 0.02 eV (1.5% of their mean size) and at most 0.08, and 12 shifts at 6 neutral ones by a mean 0.04 eV (6%) and at most 0.15, at a deep defect in silicon. A cutoff of 600 eV with harder PAW files for the light elements moved 20 shifts by a mean 0.01 eV (0.7%). Like atoms' core levels in the perfect cells differ by up to 0.04 eV, and mostly by under 0.01, so a shift of under 0.1 eV means little. Searching 61 defects again, with three times the random moves, found a lower state at 7 of their 183 stable charges (4%).", "notes": ["In our tests on a few gas molecules, the frozen core of this PAW file for Al put two Al 2p shifts a mean 0.15 eV (12%) off all-electron ΔSCF's in PySCF."], "lines": [{"line": "Al 2p", "atom": "Al1", "which": "the defect's own Al", "neighbours_in_r²SCAN": "6 O at 1.82 to 2.17 Å", "Bader_charge_in_r²SCAN_e": 2.52, "against": "the line of Al_Hf(-1) in the same crystal", "shift_eV": {"r²SCAN": -0.68, "HSE06": -0.7, "PBEsol": -0.66}, "agreement_between_methods": "The three methods agree on the sign. They span 0.04 eV, or 6% of their mean size.", "parts_in_r²SCAN_eV": {"initial_state": -0.7, "screening": 0.02}, "alignment_and_images_included_in_r²SCAN_eV": -0.4, "reference_sites_in_r²SCAN": [{"neighbours": "6 O at 1.85 to 2.12 Å", "Bader_charge_e": 2.52}]}, {"line": "Ca 2p", "atom": "Ca2", "which": "the defect's own Ca", "neighbours_in_r²SCAN": "7 O at 2.21 to 2.48 Å", "Bader_charge_in_r²SCAN_e": 1.57, "against": "the line of Ca_Hf(-2) in the same crystal", "shift_eV": {"r²SCAN": 0.12, "HSE06": 0.13, "PBEsol": 0.1}, "agreement_between_methods": "The three methods don't settle the sign, as at least one is within 0.1 eV of zero. They span 0.03 eV, or 26% of their mean size.", "parts_in_r²SCAN_eV": {"initial_state": 0.13, "screening": -0.01}, "alignment_and_images_included_in_r²SCAN_eV": -0.23, "reference_sites_in_r²SCAN": [{"neighbours": "7 O at 2.20 to 2.40 Å", "Bader_charge_e": 1.56}]}, {"line": "O 1s", "atom": "O3", "which": "the O whose bonds the defect changes most, or one of several such, which is on or near a site of its own, 1.8 Å from the nearest part of the defect", "neighbours_in_r²SCAN": "1 Al at 1.82 Å, 1 Hf at 2.01 Å and 1 Ca at 2.31 Å", "Bader_charge_in_r²SCAN_e": -1.44, "against": "the line of O on the same kind of site in the perfect crystal", "shift_eV": {"r²SCAN": -1.43, "HSE06": -1.49, "PBEsol": -1.39}, "shift_from_the_mean_line_of_all_its_sites_eV": {"r²SCAN": -1.67, "HSE06": -1.75, "PBEsol": -1.63}, "agreement_between_methods": "The three methods agree on the sign. They span 0.10 eV, or 7% of their mean size.", "parts_in_r²SCAN_eV": {"initial_state": -1.6, "screening": 0.17}, "alignment_and_images_included_in_r²SCAN_eV": -0.67, "reference_sites_in_r²SCAN": [{"share": 0.5, "neighbours": "4 Hf at 2.14 to 2.25 Å", "Bader_charge_e": -1.35, "shift_from_the_mean_eV": 0.24}, {"is_this_atom's": true, "share": 0.5, "neighbours": "3 Hf at 2.04 to 2.14 Å", "Bader_charge_e": -1.29, "shift_from_the_mean_eV": -0.24}]}], "structure_in_r²SCAN": {"shape": "One Al lies on a 7-fold site of Hf, with 6 O at 1.82 to 2.17 Å. One Ca lies on a 7-fold site of Hf, with 7 O at 2.21 to 2.48 Å. Those two atoms are 3.74 Å apart.", "largest_force_eV_per_Å": 0.02, "triplet_above_the_closed_shell_at_this_structure_and_k_point_eV": 4.56, "nearest_and_most_shifted_atoms": {"columns": "atom, x, y and z (Å from the defect's middle), Bader charge (e), and initial-state shift (eV; Al 2p, Ca 2p, Hf 4f and O 1s) from its own site in the perfect crystal, or for one of the defect's own atoms from its reference", "rows": ["Al1 -1.321 -1.295 0.289 +2.52 -0.70", "Ca2 1.321 1.295 -0.288 +1.57 +0.13", "O3 -0.618 0.099 -0.646 -1.44 -1.60", "O4 0.240 -2.279 0.434 -1.40 -0.76", "O5 -0.707 -0.549 1.981 -1.38 -0.71", "O6 -2.095 -2.456 -1.229 -1.43 -0.76", "O7 -2.463 -2.683 1.299 -1.41 -0.56", "O8 -2.981 -0.107 1.028 -1.41 -0.84", "O9 0.238 3.071 0.445 -1.29 -1.19", "O10 2.185 -0.152 1.207 -1.35 -0.95", "O11 0.604 2.105 -2.301 -1.29 -1.07", "O12 2.627 -0.219 -1.560 -1.34 -0.79", "O13 3.096 2.593 -1.381 -1.35 -0.97", "O14 2.647 2.539 1.402 -1.35 -0.91", "O15 -2.887 0.090 -1.769 -1.30 -1.46", "Hf16 1.030 -1.584 2.289 +2.64 -0.62", "Hf17 -1.041 0.919 -2.436 +2.62 -1.00"]}, "references": {"Al_Hf(-1)": "One Al lies on a 7-fold site of Hf, with 6 O at 1.85 to 2.12 Å.", "Ca_Hf(-2)": "One Ca lies on a 7-fold site of Hf, with 7 O at 2.20 to 2.40 Å."}, "primitive_cell_Å": ["5.1136 0.0000 -0.0068", "0.0000 5.1816 0.0000", "-0.8647 0.0000 5.2237"], "supercell_matrix": [[-1, 2, -1], [1, 2, 1], [2, -1, -1]], "nearest_image_Å": 12.4}, "run_times": ["r²SCAN relaxation in VASP, with core levels and a triplet's single point, 3 runs (144 atoms): 535 to 911 s each on 16 vCPUs (AMD EPYC, Intel Xeon).", "r²SCAN relaxation of the perfect cell in VASP, with core levels and Bader charges (144 atoms): 341 s on 16 vCPUs (AMD EPYC).", "r²SCAN single point in VASP, and its Bader charges in critic2, 4 runs (144 atoms): 180 to 304 s each on 16 vCPUs (AMD EPYC, Intel Xeon).", "r²SCAN single points without a core hole and with each, in VASP, from a semilocal warm-up, 4 runs (144 atoms): 285 to 909 s each on 16 vCPUs (AMD EPYC, Intel Xeon).", "HSE06 single point without a core hole, in VASP, from a semilocal warm-up, 4 runs (144 atoms): 1,096 to 2,116 s each on 16 vCPUs (AMD EPYC, Intel Xeon).", "HSE06 single point with a core hole, in VASP, from a semilocal warm-up, 7 runs (144 atoms): 1,126 to 2,261 s each on 16 vCPUs (AMD EPYC, Intel Xeon).", "PBEsol single points without a core hole and with each, in VASP, from a semilocal warm-up, 4 runs (144 atoms): 370 to 716 s each on 16 vCPUs (AMD EPYC, Intel Xeon).", "PBEsol single point without a core hole, in VASP, from a semilocal warm-up (144 atoms): 222 s on 16 vCPUs (AMD EPYC)."]}